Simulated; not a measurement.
{"formula": "TlBrF", "space_group": "Pm", "property": "effective masses", "method": {"name": "r²SCAN+rVV10 without spin–orbit coupling or phonons, as the bare bands' conductivity masses, averaged over each edge's carriers at 300 K", "program": "The DFT code and BoltzTraP2 26.3.1", "known_error": "In our tests against HSE06 with spin–orbit coupling, r²SCAN's mean masses were 8% off for the electrons of 12 semiconductors and 13% off for the holes of nine, which were mostly too light."}, "notes": ["The layers lie in the bc plane.", "A carrier's mass is the harmonic mean over directions.", "The distance to the next band is the least at one k-point, among the states within 0.1 eV of the edge.", "Spin–orbit coupling on its heavy atoms can change the masses markedly.", "Coordinates of k are in the reciprocal axes of the conventional cell.", "The remaining notes are on the crystal's structure and ground state.", "The gap of a halide in r²SCAN+rVV10 is typically 25 to 35% too narrow, by our tests."], "values": {"electron_mass_mₑ": 1.0, "electron_masses_by_direction_mₑ": {"along b": 0.59, "at 16° from the normal to the ab plane": 1.0, "at 16° from a": 4.7}, "electron_mass_within_layers_mₑ": 0.78, "electron_density_of_states_mass_mₑ": 1.4, "effective_density_of_conduction_states_at_300_K_per_cm3": 4.1e+19, "conduction_bottom_at": "Γ", "distance_to_the_next_conduction_band_eV": 2.92, "hole_mass_mₑ": 1.0, "hole_masses_by_direction_mₑ": {"at 4° from a": 0.45, "along b": 2.7, "at 4° from the normal to the ab plane": 3.3}, "hole_mass_within_layers_mₑ": 2.8, "hole_density_of_states_mass_mₑ": 1.4, "effective_density_of_valence_states_at_300_K_per_cm3": 4.2e+19, "valence_top_at": "zone-boundary point k = (0.5, 0, 0)", "distance_to_the_next_valence_band_eV": 0.22}, "structure": {"cell": {"a": 5.614, "b": 3.854, "c": 6.846, "beta": 95.37}, "sites": [["Tl", "1a", 0, 0, 0], ["Tl", "1b", 0.2975, 0.5, 0.5166], ["Br", "1a", 0.5728, 0, 0.3546], ["Br", "1b", 0.4823, 0.5, 0.88], ["F", "1a", 0.1067, 0, 0.595], ["F", "1b", 0.0533, 0.5, 0.259]], "relaxed_in": "r²SCAN+rVV10", "starting_structure": "a calculated one from the Alexandria database"}, "ground_state": {"method": "r²SCAN+rVV10", "program": "dft", "energy_above_hull_meV_per_atom": 24, "magnetic_order": "none"}, "run_times": {"this_property": ["r²SCAN+rVV10 single point with band energies (6 atoms, 60 k-points, bands at 109 k-points): 10 s on 4 vCPUs (Intel Xeon).", "r²SCAN+rVV10 single point with band energies, 4 runs (6 atoms, 60 k-points): from 7 s (bands at 297 k-points) to 18 s (bands at 320 k-points) on 16 vCPUs (Intel Xeon), summing to 49 s.", "BoltzTraP2, band interpolation and Boltzmann transport (6 atoms, 3 bands, 622 irreducible k-points): 7 s on 4 vCPUs (AMD EPYC).", "Together these used 14 vCPU-minutes."]}}